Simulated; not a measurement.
{"formula": "GdNi2Si2", "space_group": "I4/mmm", "property": "orbital make-up of the electronic states", "method": {"name": "r²SCAN, with Löwdin's projections of the states", "program": "our DFT code", "known_error": "In our tests on 61 crystals, our DFT code and VASP agreed within 0.05 eV on a centre and 1 point on a share nine times in ten, but another choice of orbitals often changes a share by 10 to 60% of itself, and typically moves a centre by 0.1 eV, or by 0.3 for an early metal's d and 0.7 for a metal's p."}, "notes": ["Our DFT code projects the states on free atoms' orbitals, made orthogonal by Löwdin's method, and our own script averages over energy, so counts and shares are approximate.", "A shell's centre is the mean energy of the middle 80% of its filled states, over all its element's atoms, and its marks are the means around their 10% and 90% points. Its count includes its share of the bonds, so a formally empty shell has one too.", "r²SCAN puts Gd's filled 4f states about 3 eV too high, and its empty ones too low.", "Energies are from the Fermi level, and states are counted down to −12 eV, or −17 for Gd 5d and Si 3p. A shell may have gaps between its marks, so its centre is a mean and needn't be a level. Weight in a distant band can pull a mark far out, and the centre too.", "Densities of states are of both spins, and are converged to about 5%, except beside narrow peaks and in dips. Those at the Fermi level are averaged over about 0.1 eV, so beside a steep edge they take in its tail.", "The rest of the states lies in shells that aren't named, such as most elements' outer s, or in no orbital, as between the atoms. Most metals' empty p shells aren't projected on, so their neighbours' counts and shares take in part of that weight.", "The d shell of Gd is wide enough to take in part of the neighbours' states, so its weight in the filled states and at the Fermi level can be too high.", "These states are calculated without spin–orbit coupling, which would split Gd 4f.", "The remaining notes are on the crystal's structure and ground state.", "r²SCAN can choose the wrong magnetic order in a metal."], "values": {"filled_shells": {"Gd 5d": {"electrons_per_atom": 2.4, "centre_eV": -2.94, "lower_mark_eV": -8.3, "upper_mark_eV": -0.4}, "Gd 4f": {"electrons_per_atom": 7.0, "centre_eV": -4.87, "lower_mark_eV": -5.0, "upper_mark_eV": -4.7}, "Ni 3d": {"electrons_per_atom": 8.9, "centre_eV": -2.32, "lower_mark_eV": -3.8, "upper_mark_eV": -0.9}, "Si 3p": {"electrons_per_atom": 3.0, "centre_eV": -3.59, "lower_mark_eV": -6.4, "upper_mark_eV": -1.0}}, "states_at_the_fermi_level_per_eV_per_atom": 0.64, "mean_states_per_eV_per_atom_in_ranges_from_the_fermi_level": {"−1.5 to 0 eV": 0.69, "−0.3 to 0 eV": 0.67, "0 to 0.3 eV": 0.5, "0 to 1.5 eV": 0.34}, "shares_at_the_fermi_level_percent": {"Ni 3d": 47, "Gd 5d": 22, "Si 3p": 22, "Gd 4f": 1, "the rest": 8}, "states_at_the_fermi_level_per_eV_per_atom_of_its_element": {"Gd 5d": 0.7, "Gd 4f": 0.032, "Ni 3d": 0.76, "Si 3p": 0.35}}, "structure": {"cell": {"a": 3.966, "c": 9.534}, "sites": [["Gd", "2a", 0, 0, 0], ["Ni", "4d", 0, 0.5, 0.25], ["Si", "4e", 0, 0, 0.3709]], "relaxed_in": "r²SCAN", "starting_structure": "a calculated one from the Materials Project"}, "ground_state": {"method": "r²SCAN", "program": "our DFT code", "energy_above_hull_meV_per_atom": 0, "magnetic_order": "antiferromagnetic"}, "notes_on_the_results": {"notes": ["Within 1.5 eV of the Fermi level the density of states, per eV and atom and averaged over about 0.1 eV, is highest (1.06) at −0.40 eV. It stays above half of that from −0.78 to +0.13 eV. Within 1.5 eV of the Fermi level it is lowest (0.18) at +1.40 eV."]}, "run_times": {"this_property": ["Our DFT code, r²SCAN single point with density of states (10 atoms, 324 k-points, 2,023-point k-mesh for the density of states, spin-polarised): 21 s on 16 vCPUs (AMD EPYC)."]}}